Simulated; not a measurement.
{"formula": "YMgAl", "space_group": "P-62m", "property": "electric field gradients and quadrupole couplings", "method": {"name": "r²SCAN", "program": "dft", "known_error": "In our tests on 74 crystals, 83 quadrupole couplings of various elements lay typically 10% from the measured ones, and within 25% four times in five, though small ones can be far off."}, "notes": ["The gradients are for atoms at rest. Vzz is the tensor's principal value of largest size. A coupling is the size of eQVzz/h, for the isotope's tabulated quadrupole moment Q (Stone, IAEA, INDC(NDS)-0833, 2021). A site's number counts its element's sites in the structure's order."], "caution": "Some of these results are doubtful; see the notes after them.", "values": {"sites": {"Y": {"Vzz_1e21_V_per_m2": -6.25, "asymmetry": 0.84}, "Mg": {"Vzz_1e21_V_per_m2": 0.25, "asymmetry": 0.3, "isotope": "25Mg", "quadrupole_coupling_size_MHz": 1.22, "highest_NQR_line_MHz": 0.361}, "Al1": {"Vzz_1e21_V_per_m2": -0.72, "asymmetry": 0.0, "Vzz_axis": "along c", "isotope": "27Al", "quadrupole_coupling_size_MHz": 2.53, "highest_NQR_line_MHz": 0.76}, "Al2": {"Vzz_1e21_V_per_m2": -1.44, "asymmetry": 0.0, "Vzz_axis": "along c", "isotope": "27Al", "quadrupole_coupling_size_MHz": 5.09, "highest_NQR_line_MHz": 1.53}}}, "structure": {"cell": {"a": 7.362, "c": 4.551}, "sites": [["Y", "3f", 0.4333, 0, 0], ["Mg", "3g", 0.7591, 0, 0.5], ["Al", "1a", 0, 0, 0], ["Al", "2d", "1/3", "2/3", 0.5]], "relaxed_in": "r²SCAN", "starting_structure": "a calculated one from the Materials Project"}, "ground_state": {"method": "r²SCAN", "program": "dft", "energy_above_hull_meV_per_atom": 0, "magnetic_order": "none"}, "notes_on_the_results": {"notes": ["By Löwdin's projections, Al1's p orbital along the axis of Vzz holds 1.22 electrons, and the two across it 1.08 each on average; Al2's p orbital along the axis of Vzz holds 1.03 electrons, and the two across it 1.02 each on average. These counts move charge from anions to cations, so they compare only between sites with like neighbours, and to about 0.03 electron. So small an imbalance says little about the gradient.", "At Y and Mg, a coarser mesh of k-points may change the gradient by up to a quarter, or by 0.04 × 10²¹ V/m² where it is small.", "Where the asymmetry is near 1, Vzz's sign and axis say little.", "The remaining notes are on the crystal's structure and ground state.", "Learned potentials relaxed some other structures of this formula and put them higher, and DFT didn't calculate them, so one may still be lower."]}, "run_times": {"this_property": ["r²SCAN single point with electric field gradients (9 atoms, 2,178 k-points): 10 s on 16 vCPUs (Intel Xeon).", "r²SCAN single point with electric field gradients (9 atoms, 1,134 k-points): 21 s on 4 vCPUs (AMD EPYC).", "r²SCAN single point (9 atoms, 539 k-points): 14 s on 4 vCPUs (AMD EPYC).", "Together these used 5.0 vCPU-minutes."]}}